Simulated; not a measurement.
{"formula": "CaBi2Sb", "space_group": "P4/mmm", "property": "plasma frequency and Fermi velocity", "method": {"name": "r²SCAN+rVV10", "program": "The DFT code and BoltzTraP2 26.3.1", "known_error": "In our tests on 28 metals, its plasma frequencies missed the measured ones by 13% in the median and were mostly too high, most of all in the magnets Fe and FeSn, at 1.7 and 2.6 times the measured."}, "notes": ["BoltzTraP2 interpolated the bands from 420 irreducible k-points. The sums over the Fermi surface are at 300 K, without spin–orbit coupling. The plasma frequency is Drude's, unscreened. All electrons are taken to have one mean free path λ, which isn't calculated. Correlations that make electrons heavier are left out."], "structure": {"cell": {"a": 4.764, "c": 5.15}, "sites": [["Ca", "1a", 0, 0, 0], ["Bi", "2e", 0, 0.5, 0.5], ["Sb", "1c", 0.5, 0.5, 0]], "relaxed_in": "r²SCAN+rVV10", "starting_structure": "a calculated one from the Alexandria database"}, "values": {"plasma_frequency_eV": 7.07, "rms_fermi_velocity_1e5_m_per_s": 11.4, "resistivity_times_mean_free_path_1e-16_ohm_m2": 11.7, "lowest_plasma_frequency_eV": 6.86, "highest_plasma_frequency_eV": 7.47, "resistivity_times_mean_free_path_along_best_axis_1e-16_ohm_m2": 10.4, "resistivity_times_mean_free_path_along_worst_axis_1e-16_ohm_m2": 12.5}, "ground_state": {"method": "r²SCAN+rVV10", "program": "dft", "energy_above_hull_meV_per_atom": 126, "magnetic_order": "none"}, "notes_on_the_results": {"notes": ["The plasma frequency is 6.86 eV in the ab plane and 7.47 along c, with a root mean square of 7.07. On their own k-mesh, these sums have 0.43 states per eV and atom at the Fermi level.", "The resistivity times λ is 12.5 × 10⁻¹⁶ Ω m² in the ab plane and 10.4 along c, with a harmonic mean of 11.7."]}, "run_times": {"this_property": ["r²SCAN+rVV10 single point with band energies, 2 runs (4 atoms, 360 k-points): 9 s (bands at 70 k-points) and 10 s (bands at 180 k-points) on 4 vCPUs (Intel Xeon).", "r²SCAN+rVV10 single point with band energies, 3 runs (4 atoms, 360 k-points): from 5 s (bands at 420 k-points) to 7 s (bands at 320 k-points) on 16 vCPUs (AMD EPYC), summing to 18 s.", "BoltzTraP2, band interpolation and Boltzmann transport, 3 runs (4 atoms, 4 bands): from 6 s (70 irreducible k-points) to 11 s (420 irreducible k-points) on 4 vCPUs (AMD EPYC), summing to 25 s.", "Together these used 7.7 vCPU-minutes."]}}